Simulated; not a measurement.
{"formula": "FeP2", "space_group": "Pnnm", "property": "surface energy and band edges", "of": {"face": "(0 1 0)", "termination": "P, with Fe at 0.74 Å beneath it as cut"}, "method": {"name": "r²SCAN on a slab, with HSE06 for the band edges that are marked so", "program": "dft", "known_error": "In our tests on ten faces, ionisation energies were on average 0.4 eV off in HSE06 and 0.8 in r²SCAN, and up to 1.1 and 1.7 too low (MgO), and seven faces' affinities 0.3 and 0.4 eV off on average, and up to 0.9 and 1.2; the surface energy is untested."}, "notes": ["The slab has no spin, so any moment that Fe would take up at the face is left out.", "The band edges are the crystal's own, and leave out the face's states in the gap.", "The cut breaks 14.9 Fe–P (2.24 Å) bonds per nm², for the two new faces together.", "The slab is bare and stoichiometric. A learned potential (PET-OMat) chose its cut and starting positions, from which r²SCAN relaxed it, with its middle held. A reconstruction may have been missed."], "caution": "Some of these results are doubtful; see the notes after them.", "structure": {"cell": {"a": 4.928, "b": 5.633, "c": 2.718}, "sites": [["Fe", "2a", 0, 0, 0], ["P", "4g", 0.1713, 0.3692, 0]], "relaxed_in": "r²SCAN", "starting_structure": "a calculated one from the Materials Project", "slab": {"atoms": 24, "thickness_A": 22.5, "surface_cell": {"a": 2.72, "b": 4.93, "gamma": 90.0}}}, "values": {"surface_energy_J_per_m2": 1.84, "ionisation_energy_eV": 5.94, "electron_affinity_eV": 5.27, "ionisation_energy_hse06_eV": 6.37, "electron_affinity_hse06_eV": 4.8, "gap_at_face_eV": 0.17, "filled_surface_states_above_valence_top_eV": 0.49, "tensile_surface_stress_averaged_over_directions_N_per_m": 1.4, "outer_atoms_move_out_from_slab_middle_A": {"P": 0.06}}, "ground_state": {"method": "r²SCAN", "program": "dft", "energy_above_hull_meV_per_atom": 0, "magnetic_order": "none"}, "notes_on_the_results": {"notes": ["The band edges in HSE06 rest on its gap for the crystal, of 1.57 eV. If this gap lies between the filled and the empty d levels of Fe, HSE06 may overstate it, since in pyrite it sets such levels over 1 eV farther apart than GW does (Zhang and Jiang, 2021, Front. Chem. 9, 747972).", "The remaining notes are on the crystal's structure and ground state.", "At its size, the gap in r²SCAN is typically 20 to 40% too narrow, by our tests, and can be under half the real one."]}, "run_times": {"this_property": ["The learned potential PET-OMat, first guess at the structure, which DFT may not use (6 atoms): 9 s on 4 vCPUs (AMD EPYC).", "The learned potential PET-OMat, screening and relaxations of candidate slabs, 3 runs (at most 128 atoms): from 22 s (1 face) to 3.2 min (14 faces) on 16 vCPUs (AMD EPYC), summing to 4.2 min.", "r²SCAN relaxation in a fixed cell, 8 runs (cell with vacuum): from 12 s (24 atoms, 70 k-points, 3 steps) to 39 s (48 atoms, 49 k-points, 3 steps) on 16 vCPUs (AMD EPYC), summing to 2.7 min.", "r²SCAN single point, 6 runs: from 9 s (6 atoms, 2,880 k-points) to 62 s (48 atoms, 100 k-points, cell with vacuum) on 16 vCPUs (AMD EPYC), summing to 3.0 min.", "r²SCAN single point, 6 runs: from 7 s (6 atoms, 396 k-points) to 62 s (24 atoms, 66 k-points, cell with vacuum) on 4 vCPUs (AMD EPYC), summing to 2.7 min.", "HSE06 single point with band energies (6 atoms, 250 k-points, bands at 5 k-points): 15 s on 16 vCPUs (AMD EPYC).", "r²SCAN single point with band energies, 2 runs (6 atoms, bands at 1 k-point): 6 s (270 k-points) and 7 s (250 k-points) on 4 vCPUs (AMD EPYC).", "r²SCAN single point with band energies (24 atoms, 66 k-points, bands at 43 k-points, cell with vacuum): 37 s on 16 vCPUs (AMD EPYC).", "HSE06 single point, 3 runs (cell with vacuum): from 1.9 min (18 atoms, 24 k-points) to 16 min (30 atoms, 16 k-points) on 16 vCPUs (AMD EPYC), summing to 23 min.", "Together these used 9.1 vCPU-hours.", "These runs were for 3 cuts of its faces together."]}}